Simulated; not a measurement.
{"material": "amorphous Y₃₈Zn₃₆Si₂₆ oxide", "family": "silicate glasses and oxynitrides", "design": {"base": "Si", "second": "Zn", "second_percent": 36, "third": "Y", "third_percent": 38, "fourth": null, "fourth_percent": 0, "nitrogen": 0}, "nominal_atomic_percent": {"O": 59.18, "Si": 10.61, "Y": 15.51, "Zn": 14.69}, "method": "One cell of this glass, which learned potentials quenched from the melt and DFT then relaxed. One cell's values scatter about the glass's. Springs kept the hot anions from pairing. So fast a quench leaves more disorder than a real glass has, and the composition may really crystallise or unmix. VASP then calculated the cells in r²SCAN+rVV10 at one k-point, without spin. A cell counts as relaxed if no force is over 0.15 eV/Å. A learned potential proposes how the ions follow a strain or a field, and directions in which it slides are pinned. That can leave one cell's modulus a fifth too high. The moduli are Voigt's averages, an upper bound. Neighbours are counted within 1.32 times the cation's usual distance to its three nearest anions, and their means are over the cations. The mean bond length averages each kind of bond's median. The formation energy is from the elements' crystals and molecules, whose runs had their own cutoff and k-meshes, with no correction. The electrons' responses are plain r²SCAN's. The spectrum is of independent electrons on a finer mesh, with the empty bands raised by HSE06's shift. Tauc's line is fitted where α is 30,000 to 200,000 per cm, and no gap is given where it ends well below the cells' lowest transitions. The index is at 633 nm, from ε∞ in a finite field, with that spectrum's dispersion.", "check_against_measurements": {"summary": "Against measurements on dense films and bulk glasses of oxides and oxynitrides, this method's mean error, and its root-mean-square error in a change, were: density 1% low and 5% (45 cases); Young's modulus 18% low and 21% (29 cases); index 1% high and 3% (34 cases); dielectric constant κ 3% low and 37% (76 cases); Tauc gap 13% low and 23% (31 cases, and 1 with no value). Over amorphous materials of all sorts, they were 1% high and 2% for 50 bond lengths, and 1% high and 13% for 53 coordination numbers. No formation energy or thermal conductivity was compared.", "properties": {"density": {"bar": "met", "least_change_taken_as_resolved": "12%"}, "Young's modulus": {"bar": "missed, with an error in a change of 21% (23% among films), against a bar of 11% and 64% for predicting no change", "least_change_taken_as_resolved": "26%"}, "refractive index": {"bar": "missed, with an error in a change of 4.1% among films, against a bar of 3.5% and 19% for predicting no change", "least_change_taken_as_resolved": "7%"}, "dielectric constant κ": {"bar": "missed, with an error in a change of 37% (45% among films), against a bar of 15% and 90% for predicting no change", "least_change_taken_as_resolved": "57%"}, "Tauc gap": {"bar": "missed, with an error in a change of 23%, against a bar of 9% and 39% for predicting no change", "least_change_taken_as_resolved": "26%"}, "mean bond length": {"bar": "missed, with an error in a change of 2.7% among films, against a bar of 2% and 22% for predicting no change", "least_change_taken_as_resolved": "4%"}, "mean coordination number": {"bar": "missed, with an error in a change of 13% (15% among films), against a bar of 10% and 69% for predicting no change", "least_change_taken_as_resolved": "17%"}}}, "atoms_in_the_cell": {"O": 61, "Si": 11, "Y": 16, "Zn": 15}, "density_g_per_cm3": 4.639, "youngs_modulus_gpa": 109.106, "mean_coordination": 5.048, "mean_bond_length_angstrom": 2.071, "formation_energy_ev_per_atom": -2.954, "static_dielectric_constant": 12.856, "refractive_index": 1.852, "tauc_gap_ev": 4.381, "bulk_modulus_gpa": 97.426, "shear_modulus_gpa": 41.537, "electronic_dielectric_constant": 3.347, "hse06_gap_between_levels_at_gamma_ev": 4.435, "failures": [], "structure_from_the_learned_potential": {"cubic_cell_side_angstrom": 10.995, "positions_angstrom": {"O": [[6.641, 8.307, 6.443], [2.336, 7.524, 4.916], [0.327, 3.37, 7.888], [2.808, 3.726, 9.369], [9.037, 1.744, 4.213], [3.054, 4.581, 1.306], [5.396, 1.235, 9.287], [2.214, 5.082, 5.526], [7.365, 10.694, 7.88], [8.77, 6.094, 10.024], [9.996, 4.173, 5.25], [3.364, 9.115, 10.162], [10.427, 10.227, 8.537], [4.486, 6.654, 6.226], [8.602, 3.664, 8.704], [7.855, 8.463, 0.663], [3.485, 0.541, 4.797], [1.539, 2.027, 1.236], [5.86, 9.499, 2.261], [0.452, 0.067, 6.029], [4.935, 6.474, 1.118], [1.719, 2.443, 5.0], [6.052, 6.652, 9.432], [9.588, 2.843, 1.733], [9.23, 1.686, 7.349], [7.75, 5.561, 5.874], [9.923, 5.932, 7.156], [4.664, 5.387, 3.698], [4.709, 0.477, 0.651], [8.424, 8.339, 8.173], [4.485, 8.875, 7.748], [3.003, 6.277, 10.274], [7.102, 3.702, 3.728], [4.524, 8.99, 5.022], [6.835, 1.146, 3.183], [3.086, 1.51, 7.205], [0.734, 4.571, 3.044], [5.433, 3.707, 10.898], [0.024, 8.586, 6.479], [7.74, 5.239, 1.377], [4.171, 3.055, 5.316], [0.423, 7.391, 9.516], [7.463, 0.796, 0.029], [0.346, 9.049, 3.575], [7.049, 7.463, 3.047], [0.043, 4.832, 10.904], [2.578, 7.117, 1.911], [8.559, 9.728, 2.804], [6.061, 4.221, 7.726], [10.244, 7.218, 1.795], [10.213, 2.114, 9.91], [1.957, 9.735, 7.652], [4.319, 2.547, 2.435], [10.143, 10.619, 0.599], [9.724, 6.679, 4.466], [6.164, 9.825, 10.09], [2.202, 0.885, 9.858], [8.647, 9.879, 5.78], [3.187, 9.718, 2.722], [6.81, 2.188, 5.749], [2.283, 6.634, 7.614]], "Si": [[0.389, 9.994, 7.269], [5.938, 0.347, 10.577], [9.35, 5.602, 5.666], [3.115, 1.872, 5.636], [5.023, 8.275, 6.365], [3.338, 6.124, 0.861], [7.331, 8.833, 2.19], [2.782, 6.481, 6.091], [7.43, 2.2, 4.264], [7.757, 9.373, 7.041], [9.904, 2.659, 8.421]], "Y": [[5.807, 4.494, 5.466], [2.124, 9.766, 4.747], [5.747, 4.375, 1.967], [7.737, 5.881, 8.133], [4.775, 0.411, 2.955], [1.243, 5.265, 9.118], [7.005, 2.053, 7.857], [2.897, 3.877, 3.551], [3.493, 2.408, 0.283], [0.837, 6.783, 3.305], [8.598, 9.977, 9.866], [4.702, 4.866, 9.313], [8.994, 4.011, 10.955], [8.718, 0.843, 1.932], [4.651, 7.683, 3.158], [3.651, 10.818, 8.583]], "Zn": [[10.28, 7.665, 7.998], [0.525, 0.931, 10.936], [7.155, 6.706, 0.109], [3.215, 9.52, 0.924], [2.144, 8.162, 8.954], [1.882, 2.249, 8.53], [0.786, 3.731, 1.272], [10.323, 9.201, 1.906], [8.624, 6.376, 2.691], [0.758, 3.79, 5.957], [5.12, 8.294, 9.6], [10.327, 6.775, 10.968], [9.621, 0.669, 5.754], [10.095, 3.443, 3.468], [9.865, 8.742, 4.836]]}}, "structure_relaxed_by_dft": {"cubic_cell_side_angstrom": 10.97, "positions_angstrom": {"O": [[6.639, 8.263, 6.437], [2.342, 7.508, 4.897], [0.321, 3.355, 7.877], [2.797, 3.714, 9.361], [9.029, 1.741, 4.191], [3.082, 4.572, 1.282], [5.368, 1.235, 9.277], [2.199, 5.062, 5.512], [7.329, 10.679, 7.861], [8.731, 6.079, 10.008], [9.972, 4.155, 5.242], [3.356, 9.106, 10.145], [10.411, 10.218, 8.516], [4.472, 6.631, 6.22], [8.573, 3.659, 8.689], [7.851, 8.453, 0.67], [3.486, 0.533, 4.798], [1.555, 2.013, 1.261], [5.853, 9.484, 2.266], [0.458, 0.082, 6.005], [4.938, 6.486, 1.102], [1.702, 2.432, 4.972], [6.022, 6.633, 9.4], [9.596, 2.84, 1.717], [9.196, 1.686, 7.321], [7.731, 5.554, 5.867], [9.915, 5.912, 7.152], [4.635, 5.382, 3.682], [4.689, 0.465, 0.663], [8.411, 8.333, 8.167], [4.488, 8.855, 7.74], [2.991, 6.278, 10.233], [7.1, 3.706, 3.72], [4.524, 8.975, 5.019], [6.835, 1.155, 3.143], [3.069, 1.506, 7.195], [0.738, 4.569, 3.021], [5.465, 3.697, 10.859], [0.015, 8.575, 6.442], [7.725, 5.227, 1.388], [4.152, 3.057, 5.305], [0.418, 7.375, 9.504], [7.446, 0.814, 0.038], [0.351, 9.034, 3.564], [7.039, 7.441, 3.057], [0.02, 4.801, 10.852], [2.57, 7.098, 1.904], [8.556, 9.706, 2.818], [6.046, 4.214, 7.695], [10.227, 7.191, 1.801], [10.17, 2.081, 9.891], [1.959, 9.702, 7.62], [4.326, 2.545, 2.434], [10.124, 10.585, 0.585], [9.708, 6.66, 4.459], [6.161, 9.8, 10.082], [2.209, 0.871, 9.847], [8.615, 9.86, 5.758], [3.186, 9.699, 2.726], [6.784, 2.159, 5.724], [2.263, 6.622, 7.597]], "Si": [[0.392, 9.977, 7.242], [5.923, 0.349, 10.564], [9.331, 5.587, 5.662], [3.101, 1.868, 5.623], [5.02, 8.246, 6.356], [3.338, 6.125, 0.843], [7.324, 8.813, 2.202], [2.769, 6.462, 6.076], [7.421, 2.197, 4.246], [7.734, 9.355, 7.028], [9.87, 2.647, 8.406]], "Y": [[5.789, 4.493, 5.447], [2.116, 9.746, 4.743], [5.734, 4.367, 1.963], [7.709, 5.878, 8.114], [4.776, 0.412, 2.971], [1.227, 5.255, 9.092], [6.973, 2.052, 7.84], [2.887, 3.867, 3.523], [3.493, 2.405, 0.282], [0.845, 6.768, 3.301], [8.585, 9.962, 9.851], [4.687, 4.845, 9.273], [8.93, 3.996, 10.927], [8.72, 0.839, 1.922], [4.63, 7.676, 3.151], [3.645, 10.791, 8.556]], "Zn": [[10.27, 7.653, 7.973], [0.534, 0.916, 10.913], [7.114, 6.701, 0.12], [3.213, 9.558, 0.92], [2.142, 8.141, 8.957], [1.868, 2.235, 8.522], [0.731, 3.691, 1.256], [10.322, 9.173, 1.889], [8.611, 6.343, 2.707], [0.758, 3.775, 5.957], [5.106, 8.275, 9.595], [10.291, 6.75, 10.95], [9.593, 0.667, 5.739], [10.09, 3.428, 3.469], [9.811, 8.726, 4.788]]}}, "run_times": ["melt and quench on the learned potential PET-MAD-S 1.6 (with VASP's single points, to correct its pressure), 6 runs (100 to 103 atoms): 8,020 to 12,089 s each on 4 vCPUs (AMD EPYC).", "r²SCAN+rVV10 relaxation in VASP, 6 runs (100 to 103 atoms): 512 to 2,275 s each on 16 vCPUs (AMD EPYC, Intel Xeon).", "r²SCAN response to a field in VASP, 4 runs (103 atoms): 1,211 to 3,146 s each on 16 vCPUs (AMD EPYC, Intel Xeon).", "r²SCAN+rVV10 force constants in VASP, 4 runs (103 atoms): 1,315 to 1,425 s each on 16 vCPUs (AMD EPYC, Intel Xeon).", "r²SCAN+rVV10 elastic constants in VASP, 6 runs (100 to 103 atoms): 2,186 to 2,808 s each on 16 vCPUs (AMD EPYC).", "HSE06 levels in VASP, 4 runs (103 atoms): 202 to 441 s each on 16 vCPUs (AMD EPYC, Intel Xeon).", "r²SCAN optical spectrum in VASP, 4 runs (103 atoms): 821 to 1,293 s each on 16 vCPUs (AMD EPYC)."]}